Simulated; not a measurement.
{"formula": "Bi6WO12", "space_group": "R-3", "property": "quasiparticle band gap", "method": {"name": "G₀W₀ from r²SCAN, without phonons or spin–orbit coupling, but for the values that name the coupling", "program": "dft", "known_error": "In our tests on 47 oxides of early transition metals, G₀W₀ from r²SCAN was nearly always too wide: by 0.3 eV on average against ten band gaps, and by 1.2 against 37 edges of absorption. With Ti, V or Cr that is probably partly because our basis is incomplete."}, "notes": ["For the gap with spin–orbit coupling, each band edge is moved as the coupling moves it in r²SCAN.", "The DFT code gives the quasiparticle levels, and our own scripts extrapolate them in plane waves and k-points and interpolate them onto a denser mesh of k-points.", "Coordinates of k are in the reciprocal axes of the conventional cell."], "structure": {"cell": {"a": 10.446, "c": 9.353}, "sites": [["Bi", "18f", 0.0466, 0.2374, 0.6599], ["W", "3a", 0, 0, 0], ["O", "18f", 0.0409, 0.1686, 0.8835], ["O", "18f", 0.0393, 0.1994, 0.3861]], "relaxed_in": "r²SCAN", "starting_structure": "a calculated one from the Alexandria database"}, "values": {"band_gap_eV": 3.58, "gap_type": "indirect", "valence_top_at": "zone-boundary point k = (0, 1, 0.5)", "conduction_bottom_at": "zone-boundary point k = (0.5, 0, 0.5)", "least_direct_gap_eV": 3.84, "least_direct_gap_at": "zone-boundary point k = (0.5, 0.5, 0)", "numerical_error_eV": 0.08, "quasiparticle_weight_at_valence_top": 0.76, "quasiparticle_weight_at_conduction_bottom": 0.78, "gap_between_the_same_states_in_r²SCAN_eV": 2.71, "gap_between_the_same_states_with_bare_exchange_eV": 10.7, "band_gap_with_spin_orbit_eV": 3.08, "conduction_bottom_with_spin_orbit_at": "Γ", "least_direct_gap_with_spin_orbit_eV": 3.49}, "ground_state": {"method": "r²SCAN", "program": "dft", "energy_above_hull_meV_per_atom": 13, "band_gap_eV": 2.71, "band_gap_with_spin_orbit_eV": 2.18, "magnetic_order": "none"}, "notes_on_the_results": {"notes": ["On 27 k-points, with the screening and the empty bands cut off at 100 eV, G₀W₀'s gap is an unconverged 3.35 eV. Extrapolating the mesh, from 8 and 27 points, changes that by 0.00 eV. Extrapolating the basis, by runs with harder PAW files and cutoffs of up to 260 eV on a coarser mesh, and by a remainder that is fitted to higher cutoffs in small cells, changes it by +0.23 eV. The numerical error is about ±0.08 eV, mostly from the basis."]}, "run_times": {"this_property": ["G₀W₀@r²SCAN quasiparticle energies with their ground state, 3 runs (19 atoms): from 18 s (4 k-points, 757 bands, 100 eV screening cutoff) to 41 s (4 k-points, 839 bands, 105 eV screening cutoff) on 4 vCPUs (AMD EPYC), summing to 90 s.", "G₀W₀@r²SCAN quasiparticle energies with their ground state, 2 runs (19 atoms): 20 s (4 k-points, 1,537 bands, 165 eV screening cutoff) and 26 s (3×3×3 k-mesh, 757 bands, 100 eV screening cutoff) on 16 vCPUs (AMD EPYC).", "G₀W₀@r²SCAN quasiparticle energies with their ground state (19 atoms, 4 k-points, 2,924 bands, 260 eV screening cutoff): 36 s on 60 vCPUs (Intel Xeon).", "r²SCAN single point with band energies (19 atoms, 54 k-points, bands at 5 k-points): 14 s on 4 vCPUs (AMD EPYC).", "r²SCAN+SOC single point with band energies (19 atoms, 54 k-points, with a search for the band edges over many further k-points): 18 s on 16 vCPUs (AMD EPYC).", "Together these used 60 vCPU-minutes."]}}